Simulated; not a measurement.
{"formula": "BaHfBi2", "space_group": "R-3m", "property": "orbital make-up of the electronic states", "method": {"name": "r²SCAN+rVV10, with Löwdin's projections of the states", "program": "our DFT code", "known_error": "In our tests on 61 crystals, our DFT code and VASP agreed within 0.05 eV on a centre and 1 point on a share nine times in ten, but another choice of orbitals often changes a share by 10 to 60% of itself, and typically moves a centre by 0.1 eV, or by 0.3 for an early metal's d and 0.7 for a metal's p."}, "notes": ["Our DFT code projects the states on free atoms' orbitals, made orthogonal by Löwdin's method, and our own script averages over energy, so counts and shares are approximate.", "A shell's centre is the mean energy of the middle 80% of its filled states, over all its element's atoms, and its marks are the means around their 10% and 90% points. Its count includes its share of the bonds, so a formally empty shell has one too.", "Energies are from the Fermi level, and states are counted down to −17 eV. A shell may have gaps between its marks, so its centre is a mean and needn't be a level. Weight in a distant band can pull a mark far out, and the centre too.", "Densities of states are of both spins, and are converged to about 5%, except beside narrow peaks and in dips. Those at the Fermi level are averaged over about 0.1 eV, so beside a steep edge they take in its tail.", "The rest of the states lies in shells that aren't named, such as most elements' outer s, or in no orbital, as between the atoms. Most metals' empty p shells aren't projected on, so their neighbours' counts and shares take in part of that weight.", "The empty d shell of Ba is projected on for the shares, and not for the counts.", "The d shell of Ba is wide enough to take in part of the neighbours' states, so its weight at the Fermi level can be too high.", "These states are calculated without spin–orbit coupling, which would split Ba 5p, Bi 6p and Hf 5d."], "structure": {"cell": {"a": 4.428, "c": 23.781}, "sites": [["Ba", "3a", 0, 0, 0], ["Hf", "3b", 0, 0, 0.5], ["Bi", "6c", 0, 0, 0.2342]], "relaxed_in": "r²SCAN+rVV10", "starting_structure": "a calculated one from the Alexandria database"}, "values": {"filled_shells": {"Ba 5p": {"electrons_per_atom": 6.0, "centre_eV": -14.0, "lower_mark_eV": -14.2, "upper_mark_eV": -13.3}, "Hf 5d": {"electrons_per_atom": 2.7, "centre_eV": null, "lower_mark_eV": null, "upper_mark_eV": -1.1}, "Bi 6s": {"electrons_per_atom": 1.7, "centre_eV": -10.73, "lower_mark_eV": -11.6, "upper_mark_eV": -9.4}, "Bi 6p": {"electrons_per_atom": 4.2, "centre_eV": -2.29, "lower_mark_eV": -4.0, "upper_mark_eV": -0.9}}, "states_at_the_fermi_level_per_eV_per_atom": 0.18, "mean_states_per_eV_per_atom_in_ranges_from_the_fermi_level": {"−1.5 to 0 eV": 0.48, "−0.3 to 0 eV": 0.16, "0 to 0.3 eV": 0.2, "0 to 1.5 eV": 0.47}, "shares_at_the_fermi_level_percent": {"Hf 5d": 37, "Bi 6p": 34, "Ba 5d": 25, "the rest": 4}, "states_at_the_fermi_level_per_eV_per_atom_of_its_element": {"Ba 5d": 0.18, "Hf 5d": 0.27, "Bi 6s": 0.001, "Bi 6p": 0.12}}, "ground_state": {"method": "r²SCAN+rVV10", "program": "our DFT code", "energy_above_hull_meV_per_atom": 13, "magnetic_order": "none"}, "notes_on_the_results": {"notes": ["Part of Hf 5d lies far down, among the s bands, which pull its lower mark down to −7.3 eV, and can pull its centre too, which comes out at −2.31 eV, so neither is given as a value.", "Within 1.5 eV of the Fermi level the density of states, per eV and atom and averaged over about 0.1 eV, is highest (1.30) at the upper end of that range. Within 1.5 eV of the Fermi level it is lowest (0.16) at −0.20 eV.", "The remaining notes are on the crystal's structure and ground state.", "Spin–orbit coupling takes the ground state's density of states at the Fermi level from 0.18 to 0.23 per eV per atom."]}, "run_times": {"this_property": ["Our DFT code, r²SCAN+rVV10 single point with density of states, 2 runs (4 atoms, 9×9×9 k-mesh, 17×17×17 k-mesh for the density of states): 17 to 18 s each on 16 vCPUs (AMD EPYC).", "Of these, the runs added for the analysis of the shells (methods run: r²SCAN+rVV10) used 4.8 vCPU-minutes.", "Of these, the runs added for the analysis of the Fermi level (methods run: r²SCAN+rVV10) used 4.5 vCPU-minutes.", "A calculation may also rest on runs that weren't added for it."]}}